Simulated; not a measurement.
{"formula": "Ir3PdAl4", "space_group": "P4/mmm", "property": "electric field gradients and quadrupole couplings", "method": {"name": "r²SCAN", "program": "our DFT code", "known_error": "These runs use's own PAW data, which differ from the ground state's."}, "notes": ["The gradients are for atoms at rest. Vzz is the tensor's principal value of largest size. A coupling is the size of eQVzz/h, for the isotope's tabulated quadrupole moment Q (Stone, IAEA, INDC(NDS)-0833, 2021). A site's number counts its element's sites in the structure's order.", "Spin–orbit coupling is left out, which can move the gradients at and beside Ir. In our tests it moved some heavy elements' by next to nothing, and Bi's in Bi₂Se₃ by over half."], "caution": "Some of these results are doubtful; see the notes after them.", "values": {"sites": {"Ir1": {"Vzz_1e21_V_per_m2": -2.96, "asymmetry": 0.0, "Vzz_axis": "along c", "isotope": "191Ir", "quadrupole_coupling_size_MHz": 58.4, "highest_NQR_line_MHz": 29.2}, "Ir2": {"Vzz_1e21_V_per_m2": -1.56, "asymmetry": 0.0, "Vzz_axis": "along c", "isotope": "191Ir", "quadrupole_coupling_size_MHz": 30.7, "highest_NQR_line_MHz": 15.4}, "Ir3": {"Vzz_1e21_V_per_m2": -2.39, "asymmetry": 0.0, "Vzz_axis": "along c", "isotope": "191Ir", "quadrupole_coupling_size_MHz": 47.2, "highest_NQR_line_MHz": 23.6}, "Pd": {"Vzz_1e21_V_per_m2": 0.38, "asymmetry": 0.0, "isotope": "105Pd", "quadrupole_coupling_size_MHz": 6.06, "highest_NQR_line_MHz": 1.82}, "Al": {"Vzz_1e21_V_per_m2": -0.55, "asymmetry": 0.93, "isotope": "27Al", "quadrupole_coupling_size_MHz": 1.95, "highest_NQR_line_MHz": 0.521}}}, "structure": {"cell": {"a": 4.277, "c": 5.95}, "sites": [["Ir", "1a", 0, 0, 0], ["Ir", "1b", 0, 0, 0.5], ["Ir", "1c", 0.5, 0.5, 0], ["Pd", "1d", 0.5, 0.5, 0.5], ["Al", "4i", 0, 0.5, 0.2504]], "relaxed_in": "r²SCAN", "starting_structure": "a calculated one from the Alexandria database"}, "ground_state": {"method": "r²SCAN", "program": "our DFT code", "energy_above_hull_meV_per_atom": 38, "magnetic_order": "none"}, "notes_on_the_results": {"notes": ["At Ir2, a coarser mesh of k-points changes the gradient by 11%.", "By Löwdin's projections in our DFT code, Ir1's d orbitals hold 8.17 electrons, and dxy + dx²−y² − (dxz + dyz)/2 − dz² is +0.02, with z along the axis of Vzz; Ir2's d orbitals hold 8.25 electrons, and dxy + dx²−y² − (dxz + dyz)/2 − dz² is +0.10, with z along the axis of Vzz; Ir3's d orbitals hold 8.23 electrons, and dxy + dx²−y² − (dxz + dyz)/2 − dz² is −0.08, with z along the axis of Vzz. These counts move charge from anions to cations, so they compare only between sites with like neighbours, and to about 0.03 electron. A positive imbalance makes Vzz more positive, but uneven p orbitals, which aren't counted, often outweigh it.", "The gradient at Pd is what is left of large parts that cancel. In our repeats of gradients over 0.3 × 10²¹ V/m² that passed our other checks, our DFT code's and VASP's sizes differed by over a quarter at 3 of 36 sites of Pd.", "The gradient at Ir1, Ir2 and Ir3 is less sure than the known error says.", "At Pd and Al, a coarser mesh of k-points may change the gradient by up to a quarter, or by 0.04 × 10²¹ V/m² where it is small.", "Where the asymmetry is near 1, Vzz's sign and axis say little."]}, "run_times": {"this_property": ["Our DFT code, r²SCAN single point with electric field gradients (8 atoms, 3,528 k-points): 34 s on 4 vCPUs (Intel Xeon).", "Our DFT code, r²SCAN single point with electric field gradients on a coarser k-mesh as a check (8 atoms, 1,694 k-points): 52 s on 4 vCPUs (Intel Xeon).", "Our DFT code, r²SCAN single point (8 atoms, 768 k-points): 16 s on 4 vCPUs (AMD EPYC).", "Together these used 6.8 vCPU-minutes."]}}